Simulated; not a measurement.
{"formula": "FeAl2O4", "space_group": "Fd-3m", "property": "relaxed structure and ground state", "method": {"name": "r²SCAN+rVV10", "program": "dft", "in_general": "The crystal is relaxed with density functional theory in a plane-wave PAW code, using r²SCAN+rVV10, with spin. That is r²SCAN, a meta-GGA functional, with the nonlocal rVV10 term for dispersion forces. DFT starts from a learned potential's guess (PET-MAD or PET-OMat) where that lies near the starting structure, and from the starting structure too where the guess goes far. A few collinear magnetic orders are tried wherever a moment survives, and the relaxation keeps the starting symmetry unless such an order lowers it. All this is at 0 K, for perfectly ordered crystals, without zero-point energy, spin–orbit coupling or a Hubbard U."}, "caution": "Some of these results are doubtful; see the notes after them.", "values": {"volume_Å3_per_atom": 9.55, "density_g_per_cm3": 4.32, "formation_energy_eV_per_atom": -2.771, "cohesive_energy_eV_per_atom": 6.17, "band_gap_eV": 0.75, "least_direct_gap_eV": 0.77, "magnetic_order": "antiferromagnetic", "net_spin_moment_μB_per_formula_unit": 0.0, "largest_atomic_spin_moment_μB": 3.23}, "structure": {"origin_choice": 2, "cell": {"a": 8.118}, "sites": [["Fe", "8a", 0.125, 0.125, 0.125], ["Al", "16d", 0.5, 0.5, 0.5], ["O", "32e", 0.2651, 0.2651, 0.2651]], "relaxed_in": "r²SCAN+rVV10", "starting_structure": "a calculated one from the Materials Project", "before_relaxation": {"space_group": "Fd-3m", "origin_choice": 2, "cell": {"a": 8.127}, "sites": [["Fe", "8a", 0.125, 0.125, 0.125], ["Al", "16d", 0.5, 0.5, 0.5], ["O", "32e", 0.2652, 0.2652, 0.2652]]}}, "notes_on_the_results": {"notes": ["Relaxed FeAl₂O₄: space group Fd-3m, 14 atoms in the primitive cell, 9.55 Å³ per atom, 4.32 g/cm³", "Neighbours: Fe has 4 O at 1.97 Å [FeO₄ tetrahedron]. Al has 6 O at 1.91 Å [AlO₆ octahedron, angles 82 to 98°]. O has 3 Al at 1.91 Å and 1 Fe at 1.97 Å. The shortest Al–Al distance is 2.87 Å, Fe–Al 3.37 Å and Fe–Fe 3.52 Å.", "Formation energy: −2.771 eV per atom, from ferromagnetic bcc Fe (space group Im-3m), fcc Al (space group Fm-3m) and O₂ molecules.", "Cohesive energy: 6.17 eV per atom, from free atoms. The elements' own are Fe 4.92, Al 3.74, O 2.85. The calculated values leave out spin–orbit coupling, which lowers the cohesive energy of this crystal by 0.01 eV per atom, to 6.16. That estimate has only the changes in the elements' own cohesive energies.", "Magnetism: antiferromagnetic, with no net moment. Spins are opposed in all of the Fe–Fe pairs at 3.52 Å. The spins form alternating (100) layers, 2.0 Å apart. The moments within atomic spheres, whose radii are about 0.4 of each atom's shortest bond and so grow with it, are Fe ±3.23, O ±0.06 μB.", "This is the lowest state found from 20 collinear starts. On one structure close to the final one, rougher runs with fewer k-points give the states these energies in meV per Fe, by the share of Fe–Fe pairs that are opposed: this order (all at 3.52 Å and none at 5.69 Å), −26; 3/4 at 3.52 Å and half at 5.69 Å, −22; half at 3.52 Å and all at 5.69 Å, −17.8; half at 3.52 Å and none at 5.69 Å, −15.7; parallel, 0. With each relaxed and with the full k-points, this state lies 26 meV per Fe below parallel spins. The list leaves out further states, from −9.7 up.", "The starting symmetry leaves electrons in a partly filled degenerate level, so strains that split it were tried too, and led to this state.", "Parallel spins gain 194 meV per Fe on leaving the crystal's symmetry, under which the electrons share a degenerate level's orbitals equally. That comes from filling some of those orbitals rather than others, together with the distortion, and mostly from the filling if the atoms hardly move. The comparison of the orders allows for it.", "That distortion strains the crystal by up to 1.8% and shifts atoms by up to 0.03 Å, which is averaged out in the structure above.", "Band gap (r²SCAN+rVV10): 0.75 eV, indirect, from X to Γ. The least direct gap is 0.77 eV, at X."]}, "run_times": {"this_calculation": ["r²SCAN+rVV10 single point, 18 runs (14 atoms): from 5 s (5×5×5 k-mesh, light settings) to 40 s (5×5×5 k-mesh, spin-polarised, light settings) on 4 vCPUs, summing to 4.2 min.", "r²SCAN+rVV10 single point, 12 runs (spin-polarised): from 8 s (28 atoms, 54 k-points, light settings) to 47 s (28 atoms, 64 k-points, light settings) on 16 vCPUs, summing to 4.5 min.", "r²SCAN+rVV10 relaxation, 4 runs (spin-polarised): from 28 s (14 atoms, 5×5×5 k-mesh, 9 steps) to 93 s (28 atoms, 150 k-points, 10 steps) on 16 vCPUs, summing to 4.9 min.", "r²SCAN+rVV10 single point with band energies, 2 runs (14 atoms, 7×7×7 k-mesh, spin-polarised): 17 s (bands at 6 k-points) and 33 s (bands at 91 k-points) on 16 vCPUs.", "Together these used 3.0 vCPU-hours."]}}